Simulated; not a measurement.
{"formula": "HfPt2Zn", "space_group": "Pmmn", "property": "optical response and colour of a metal", "method": {"name": "r²SCAN", "program": "dft", "known_error": "In our tests on 21 metals, its reflectance near 633 nm missed the measured one by 4 percentage points in the median, but by 19 to 28 in copper, TiN and AuAl₂, and in an earlier test by 38 in VN."}, "notes": ["The spectrum is that of independent particles, without local fields or spin–orbit coupling. The free electrons' damping isn't calculated, but taken as 0.1 eV. The transitions between bands are smeared by 0.1 eV, and their lifetimes, which would smooth peaks and dips, are left out.", "A reflectance is a flat surface's at normal incidence, and the colour is that of its mirror reflection in daylight. They and ε are means over polarisations. The film is free-standing and has that mean ε, and the sunlight is AM1.5G. The sphere is far smaller than the wavelength, and a value for a range is a mean over photon energy.", "The lowest plasmon is taken as the first energy at which ε₁ rises through zero with an ε₂ under 2, or under 5 if that zero is sharp. The strongest peak of energy loss can lie far higher. Over 8 eV ε₁ often grazes zero, so the plasmon can be many eV wide, and another zero could have counted. Its energy hasn't been tested against measurement."], "values": {"unscreened_plasma_energy_of_free_electrons_eV": 4.9, "least_unscreened_plasma_energy_over_polarisations_eV": 3.86, "polarisation_of_plasmon_and_onset": "along a", "lowest_plasmon_eV": 14.37, "interband_onset_eV": null, "reflectance_percent": {"450 nm": 48, "550 nm": 52, "633 nm": 55, "650 nm": 55}, "permittivity_at_633_nm": {"ε1": 2.8, "ε2": 20}, "interband_ε2": {"0.5 eV": 24, "0.75 eV": 22, "1 eV": 27, "1.25 eV": 29, "1.5 eV": 24, "2 eV": 19, "3 eV": 15, "5 eV": 10}, "colour_CIELAB": {"L*": 77, "a*": 1, "b*": 4, "C*": 4}, "sunlight_absorbed_by_an_opaque_piece_percent": 44, "daylight_through_a_10_nm_film_percent": 22, "width_of_hyperbolic_range_eV": 0.0, "absorption_of_a_small_sphere_in_water_um2_per_um3": {"400 to 700 nm": 14, "700 to 1350 nm": 4.8}, "mean_interband_ε2_from_800_to_2500_nm": 25}, "structure": {"origin_choice": 2, "cell": {"a": 4.668, "b": 5.672, "c": 4.822}, "sites": [["Hf", "2a", 0.25, 0.25, 0.1706], ["Pt", "4e", 0.25, 0.5004, 0.6859], ["Zn", "2b", 0.25, 0.75, 0.2013]], "relaxed_in": "r²SCAN", "starting_structure": "a calculated one from the Open Quantum Materials Database"}, "ground_state": {"method": "r²SCAN", "program": "dft", "energy_above_hull_meV_per_atom": 0, "magnetic_order": "none"}, "notes_on_the_results": {"notes": ["The free electrons' plasma energy is 4.90 eV (5.9 along a, 3.9 along b and 4.8 along c). The plasmon is given for light polarised along a, where the crystal conducts best. That polarisation's ε₁ first rises through zero at 2.23 eV, but with an ε₂ of 11 that is too damped to count as a plasmon. The lowest zero that is sharp, or has little loss, is the plasmon at 14.37 eV.", "Up to 8 eV, the mean ε₂ of the transitions between bands has a local peak of 29 at 1.2 eV. For light polarised along a, the ε₂ of the transitions between bands is already over 1 at 0.3 eV, the lowest energy that is looked at, so no onset is given. A clear window, in which it stays under 1 just above the plasmon, is looked for only where the plasmon lies under 5 eV.", "At 633 nm, by axis, ε is −3.9 + 13i along a, −4.1 + 23i along b and 16 + 23i along c. Depending on the polarisation, it reflects 54% along a, 59% along b and 51% along c, a contrast of 8 points.", "The absorption of a small sphere of it in water has no strong, clear peak between 0.5 and 5 eV, but rises to 42 μm² per μm³ by 5 eV. The sphere's plasmon needs ε₁ near −3.5 and a small ε₂.", "From 2.33 eV to 4.47 eV, ε₁ is negative for one polarisation and positive for another, and that is the widest of several such stretches. But to count as hyperbolic it has to be larger in size than ε₂ in both, and no such range is 0.05 eV wide. Within that stretch it comes nearest at 3.64 eV, where ε is 4.4 + 12i along a, 0.50 + 12i along b and −2.7 + 13i along c."]}, "run_times": {"this_property": ["r²SCAN single point with independent-particle optics (8 atoms, 490 k-points, 245-point k-mesh for the optics, 145 bands, k·p interpolation between the k-points): 2.1 min on 4 vCPUs (AMD EPYC)."]}}